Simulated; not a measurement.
{"formula": "CsCuMgF6", "space_group": "Imma", "property": "magnetic ground state among collinear orders", "method": {"name": "r²SCAN", "program": "dft", "known_error": "On insulators without a U in our tests, it told rightly whether a magnet has a net moment or is an antiferromagnet in 124 of 135, missed measured ordered moments by 0.4 μB on average, and gave an order to 9 of 22 that really have none. Its competing phases and elements may have used any of our builds. Put on one zero, their energies agreed within 0.13 meV per atom in nine of ten, but about one magnetic run in fifty ended in another state."}, "notes": ["The moments are spins alone, and a site's is that within a sphere whose radius is about 0.4 of its atom's shortest bond.", "A label such as F3 counts that element's sites, in the structure's order."], "caution": "Some of these results are doubtful; see the notes after them.", "structure": {"cell": {"a": 7.201, "b": 7.209, "c": 10.2}, "sites": [["Cs", "4e", 0, 0.25, 0.6205], ["Cu", "4a", 0, 0, 0], ["Mg", "4c", 0.25, 0.25, 0.25], ["F", "4e", 0, 0.25, 0.3211], ["F", "4e", 0, 0.25, 0.941], ["F", "16j", 0.1864, 0.0481, 0.1233]], "relaxed_in": "r²SCAN", "starting_structure": "a calculated one from the Alexandria database"}, "values": {"magnetic_order": "antiferromagnetic", "kind_of_order_is_decided_in_this_method": true, "net_moment_μB_per_formula_unit": 0.0, "site_moments_μB": {"Cu": [1.2, -1.2], "F3": [0.12, -0.12]}, "list_of_orders": [{"order": "the ground state's order (spins opposed in all of the Cu–Cu pairs at 3.59 Å, all at 6.26 Å and none at 7.21 Å)", "energy_meV_per_magnetic_atom": -61}, {"order": "spins opposed in all of the Cu–Cu pairs at 3.59 Å, half at 6.26 Å and 3/5 at 7.21 Å", "energy_meV_per_magnetic_atom": -59}, {"order": "spins opposed in all of the Cu–Cu pairs at 3.59 Å, none at 6.26 Å and 4/5 at 7.21 Å", "energy_meV_per_magnetic_atom": -58}, {"order": "spins opposed in half of the Cu–Cu pairs at 3.59 Å, half at 6.26 Å and 2/5 at 7.21 Å", "energy_meV_per_magnetic_atom": -31}, {"order": "parallel spins", "energy_meV_per_magnetic_atom": 0}]}, "ground_state": {"method": "r²SCAN", "program": "dft", "energy_above_hull_meV_per_atom": 0}, "notes_on_the_results": {"notes": ["By their coarse meshes of k-points, the list's energies can be several meV off.", "Spins are opposed in all of the Cu–Cu pairs at 3.60 Å. The spins form alternating (011) layers, 2.9 Å apart. The pairs that F bridges at over 140° are Cu–F–Cu at 3.60 Å (143°), all opposed.", "This is the lowest state found from 11 collinear starts. The list's distances and energies, per Cu, are from rougher runs with fewer k-points, on the structure relaxed from parallel spins. With the two compared states relaxed and with the full k-points, this state lies 70 meV per Cu below parallel spins. The list leaves out further states, from −31 up.", "Without a U, the gap in r²SCAN of a compound with moments on an open d shell can be several times too narrow."]}}